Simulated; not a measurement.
{"formula": "Sn3N4", "space_group": "Fd-3m", "property": "Seebeck coefficient against doping and temperature", "of": {"carriers": "electrons"}, "method": {"name": "Boltzmann equation at a constant relaxation time, on HSE06's bands with spin–orbit coupling, as our own script fitted them to its levels and r²SCAN's", "program": "The DFT code and BoltzTraP2 26.3.1", "known_error": "In our tests on 16 doped crystals with gaps under 1 eV in r²SCAN, it missed 66 measured coefficients by 20 μV/K in the median, and nine in ten by under 70."}, "notes": ["BoltzTraP2 interpolated the bands from 211 k-points that symmetry leaves distinct, and misses further points near the edges by about 2 meV.", "Each mass is that of one parabolic band with as many electrons and the same conductivity or Seebeck coefficient.", "While one sign of carrier conducts, the coefficient depends on how the relaxation time changes with energy, and not on its length. The second set of values has scattering in proportion to the density of states, which in doped crystals missed measurements by more, nearly always falling short, and sometimes had the wrong sign.", "The highest power factor is sought among the dopings of 10¹⁷ to 10²¹ per cm³ that give the coefficient the carriers' own sign, and leave the Fermi level within 0.5 eV of the gap.", "Doping only moves the Fermi level in the static crystal's bands, which is crude at 10²¹ per cm³. Phonon drag and polarons are left out, and whether the crystal can be so doped or so heated isn't calculated."], "caution": "Some of these results are doubtful; see the notes after them.", "values": {"net_doping_per_cm3": [1e+18, 1e+19, 1e+20, 1e+21], "seebeck_coefficient_microvolt_per_K": {"300 K": [-241, -86, -22, null], "600 K": [-330, -151, -45, null], "900 K": [-386, -198, -66, null]}, "seebeck_coefficient_with_scattering_by_density_of_states_microvolt_per_K": {"300 K": [-194, -54, -8, null], "600 K": [-278, -106, -17, null], "900 K": [-329, -146, -27, null]}, "conductivity_over_relaxation_time_1e18_per_ohm_m_s": {"300 K": [0.2, 1.9, 14, null], "600 K": [0.19, 1.8, 14, null], "900 K": [0.18, 1.7, 14, null]}, "fermi_level_above_the_conduction_band_bottom_eV": {"300 K": [0.0, 0.11, 0.47, null], "600 K": [-0.06, 0.09, 0.47, null], "900 K": [-0.15, 0.06, 0.46, null]}, "conductivity_mass_in_electron_masses": {"300 K": [0.14, 0.15, 0.2, null], "600 K": [0.15, 0.16, 0.2, null], "900 K": [0.16, 0.17, 0.2, null]}, "seebeck_mass_in_electron_masses": {"300 K": [0.14, 0.14, 0.16, null], "600 K": [0.14, 0.14, 0.16, null], "900 K": [0.14, 0.15, 0.16, null]}, "highest_power_factor_over_relaxation_time_1e10_W_per_m_K2_s": {"300 K": 1.5, "600 K": 4.1, "900 K": 7.4}, "doping_at_that_power_factor_per_cm3": {"300 K": 4e+18, "600 K": 1e+19, "900 K": 3e+19}, "seebeck_coefficient_at_that_power_factor_microvolt_per_K": {"300 K": -134, "600 K": -134, "900 K": -135}, "gap_of_these_bands_eV": 1.64}, "structure": {"origin_choice": 2, "cell": {"a": 9.037}, "sites": [["Sn", "8a", 0.125, 0.125, 0.125], ["Sn", "16d", 0.5, 0.5, 0.5], ["N", "32e", 0.259, 0.259, 0.259]], "relaxed_in": "r²SCAN", "starting_structure": "a calculated one from the Materials Project"}, "ground_state": {"method": "r²SCAN", "program": "dft", "energy_above_hull_meV_per_atom": 89, "magnetic_order": "none"}, "notes_on_the_results": {"notes": ["The bands are r²SCAN's, corrected by a fit to HSE06's own levels at 34 k-points. Near the edges the fit misses a point that is left out of it by about 2 meV, on average.", "The bands have a gap of 1.64 eV, against a gap of 0.92 eV in r²SCAN with spin–orbit coupling.", "Within 0.3 eV of their bottom, the conduction bands have minima at Γ (one valley).", "A null Seebeck coefficient at one doping is where the Fermi level would lie over 0.5 eV beyond the gap, which wasn't calculated.", "The remaining notes are on the crystal's structure and ground state.", "At its size, the gap in r²SCAN is typically 20 to 40% too narrow, by our tests, and can be under half the real one."]}, "run_times": {"this_property": ["r²SCAN+SOC single point with band energies, 6 runs (14 atoms, 5×5×5 k-mesh): from 7 s (bands at 7 k-points) to 25 s (bands at 98 k-points) on 16 vCPUs, summing to 95 s.", "Gaussian-process model of a hybrid's correction to the bands, 3 runs: 1 to 2 s each on 4 vCPUs (Intel Xeon), summing to 5 s.", "HSE06+SOC single point with band energies, 2 runs (14 atoms, 3×3×3 k-mesh, light settings): 75 s (bands at 12 k-points) and 96 s (bands at 18 k-points) on 16 vCPUs (AMD EPYC).", "BoltzTraP2, band interpolation and Boltzmann transport (14 atoms, 12 bands, 211 irreducible k-points): 8 s on 4 vCPUs (Intel Xeon).", "BoltzTraP2, band interpolation and search for valleys (14 atoms, 12 bands, 211 irreducible k-points): 9 s on 4 vCPUs (Intel Xeon).", "Together these used 72 vCPU-minutes."]}}